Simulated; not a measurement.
{"formula": "Ag2HgGeS4", "space_group": "I-42m", "property": "point defect", "of": {"defect": "Al on Ge's site"}, "method": {"name": "r²SCAN supercell at one k-point, searched from several starting structures in PBEsol, corrected for its size, and set against HSE06's band edges", "program": "VASP 6.6.1, with our DFT code for the band edges and the permittivity, and pydefect 0.10.1 for the correction", "known_error": "Twenty-four acceptors' levels were 0.26 eV from measured ones on average, and mostly too deep; formation energies were 0.5 eV off for Schottky and Frenkel pairs, nearly all in halides, and a like calculation of neutral oxygen vacancies was 0.8 eV off."}, "notes": ["Charges from +3 to −1 were calculated, in a supercell of 48 atoms whose images lie 10.6 Å apart. There, at one mean-value k-point, away from Γ, VASP relaxed 14 defect structures with PBEsol, and then, with r²SCAN, the best at each charge that the defect held. A relaxation stops, often at its first step in the second functional, once it is predicted to gain under 4 meV more in the first or 8 meV in the second, and that gain is counted. One that runs out of steps may have up to 50 meV left. The size correction (after Kumagai and Oba) uses a static permittivity of 10.2 to 15.4 by axis, from our DFT code's perturbation theory with r²SCAN. That functional gives this crystal a direct gap of only 0.55 eV, so the permittivity is a rough one, from a coarse k-mesh that avoids the points of high symmetry.", "The remaining notes are on the crystal's structure and ground state.", "r²SCAN puts Cu's and Ag's filled d levels too high, so such a compound's gap is typically 0.6 to 1.1 eV too narrow, and can close."], "caution": "Some of these results are doubtful; see the notes after them.", "structure": {"cell": {"a": 5.627, "c": 11.701}, "sites": [["Ag", "4d", 0, 0.5, 0.25], ["Hg", "2a", 0, 0, 0], ["Ge", "2b", 0, 0, 0.5], ["S", "8i", 0.2232, 0.2232, 0.3837]], "relaxed_in": "r²SCAN", "starting_structure": "a calculated one from the Alexandria database"}, "values": {"host_band_gap_eV": 1.23, "stable_charges": [1, -1], "further_charges_may_be_stable": true, "transition_levels": [{"charges": "+1/-1", "above_valence_band_eV": 0.05, "below_conduction_band_eV": 1.18}], "formation_energy_with_fermi_level_at_valence_band_top_eV": {"+2": 1.27, "+1": 1.02, "-1": 1.12}, "formation_energy_with_fermi_level_in_mid_gap_eV": 0.51, "growth_for_these_energies": {"favours_the_defect": "most", "chemical_potentials_from_elements_at_0_K_eV": {"Al": -3.4, "Ge": -1.33}, "in_equilibrium_with": ["elemental S", "solid HgS from the Materials Project", "solid Ag₄HgGe₂S₇ from the Materials Project", "solid AgAlS₂ from the Materials Project", "solid Ag₈GeS₆ from the Materials Project"]}}, "ground_state": {"method": "r²SCAN", "program": "our DFT code", "energy_above_hull_meV_per_atom": 11, "magnetic_order": "none"}, "notes_on_the_results": {"notes": ["Aligned by the mean electrostatic potential, HSE06's valence-band top lies 0.46 eV below r²SCAN's, and its conduction-band bottom 0.23 eV above r²SCAN's, whose gap is 0.54 eV with the supercell's settings. These values leave out spin–orbit coupling, which narrows the ground state's gap by 0.03 eV. Unless it is said below, a deep level stays put while those edges move, so its depth changes by that edge's shift.", "The level (+1/−1) takes more than one electron at once, but there the charge 0 lies 0.00 eV higher by a hydrogen-like estimate, so near that a negative U isn't shown.", "At a charge of −1, it has 4 S at 2.25 Å, where Ge had 4 S at 2.24 Å. At a charge of +1, it has 4 S at 2.19 to 2.28 Å, where Ge had 4 S at 2.24 Å, and lies 0.3 Å off the site, and 2 S atoms have moved 0.8 Å off their sites, and two S have formed a bond of 2.16 Å.", "These energies put the crystal 2 meV per atom above its competing phases of other formulas, which is within the functional's error, so it is taken as level with them, which narrows the chemical potentials' range or fixes them.", "With the Fermi level less than 0.10 eV below the conduction-band bottom its energy is below zero, so it would form until it had pushed the Fermi level back.", "At a charge of +2, where it isn't stable, the last carriers may be the band's own, which only so small a cell holds near the defect. The level (+1/−1) lies inside r²SCAN's own valence band, and would leave the gap if it moved with that edge to HSE06's. The level (+1/−1) lies so near the valence-band top that the charge +1 may not be stable. This Al has no valence electron left to give once the defect's charge is −1, so at +1 the further holes are on the host's atoms. Only the nearest neighbours are listed, so longer bonds may be left out.", "The remaining notes are on the crystal's structure and ground state.", "The crystal lies 11 meV per atom above another structure of this formula, one from the Materials Project in space group Pc."]}, "run_times": {"this_property": ["Our DFT code, HSE06 single point with band energies (8 atoms, 75 k-points, bands at 3 k-points): 53 s on 16 vCPUs (AMD EPYC).", "Our DFT code, r²SCAN single point with band energies (8 atoms, 5×5×5 k-mesh, bands at 4 k-points): 11 s on 4 vCPUs (AMD EPYC).", "Our DFT code, r²SCAN DFPT permittivity and Born charges with their ground state (8 atoms, 75 k-points): 4.5 min on 4 vCPUs (AMD EPYC).", "Our DFT code, r²SCAN DFPT Γ-point phonons with their ground state (8 atoms, 75 k-points): 8.2 min on 16 vCPUs (AMD EPYC).", "pydefect, finite-size charge corrections, 14 runs: 2 to 3 s each on 4 vCPUs (AMD EPYC), summing to 32 s.", "Its runs, timed or not, include those on the perfect crystal, and any on an element, but not those behind its hull of competing phases."]}}